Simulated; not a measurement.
{"formula": "BiSbS3", "space_group": "Pnma", "property": "barrier to an atom's migration", "of": {"atom": "S", "mechanism": "interstitial", "path": "the easiest"}, "method": {"name": "r²SCAN+rVV10 in a supercell, on paths from nudged elastic bands in the learned potential PET-MAD", "program": "The DFT code, with UPET 0.3.1 and ASE 3.30 for the paths", "known_error": "For insulators' own interstitials we have compared only four barriers with measurements, and plain r²SCAN was 0.2 to 0.4 eV too low for F in three fluorites, and 0.06 for Ag in AgBr."}, "notes": ["The barrier is the least energy, above the lowest form of one isolated interstitial, at which the hops that were found join into an endless path. The energy to make the interstitial, its binding to other defects, and zero-point motion are left out.", "The supercell has 60 atoms and repeats every 11.1 Å, with the crystal's lattice held. The supercell is neutral, but its interstitial may pass charge to the crystal's bands, and a real one may be charged.", "The potential's own figures, the hops' lengths and the size corrections come from structures that the learned potential PET-MAD relaxed and DFT didn't. The potential was trained on r²SCAN.", "Each energy has its own size correction, for the strain between the defect and its periodic copies, which the potential finds in a cell of 240 atoms.", "The limiting hop is that of DFT's path, and needn't be the one that sets the potential's own barrier.", "An element's sites are numbered in the order in which the structure lists them.", "The search follows a limited number of forms and hops, and can miss a lower path.", "Fixed settings of the search for hops, unless a run says otherwise: BFGS relaxes the defect's forms to 0.015 eV/Å or for 150 steps, whichever comes first. Each hop is first relaxed halfway along, in up to 5 of the roomiest ways past the atoms in between. Only hops that may bear on a barrier, and a few more, get a band, by one of those ways. Another way gets one only if its middle lies below that band's top, so a lower way can be missed. A band starts with 5 to 9 images between its ends, and has springs of 1 eV/Å² and the improved tangent. FIRE moves it to 0.3 eV/Å or for 25 steps, and then, with its top image climbing and looser limits for the others, to 0.04 eV/Å or for 80 steps. A band that passes a resting place is split there. A top image that hasn't settled is then moved on its own, by BFGS. A hop is given up if its ends relax to other places, if over 0.12 eV/Å is left on its top image, or if an atom jumps over 2.2 Å between images. In a larger cell BFGS relaxes each form and saddle to 0.01 eV/Å or for 110 steps, with a saddle kept from moving along its unstable mode, or along its band if none is found. It counts as lost there if its fastest atom's distance to one of its 4 nearest neighbours changes by over 0.3 Å. Any band still running 120 minutes into the search is stopped, and so is any relaxation at 180 minutes.", "Fixed settings of the denser bands in PET-MAD: up to 12 hops that still have no saddle, and may decide the easiest path or the barrier that was asked for, get such bands from two starts, and keep the lower. Those have 7 to 35 images between their ends, whatever number the run has set, and springs of 5 eV/Å². FIRE moves them whole for up to 250 steps, and only then do their top images climb, by BFGS. They are given up 220 minutes into the search, and in this potential the search's other two limits on time are 180 minutes longer than usual.", "Fixed settings of DFT's correction of a hop: it takes up to 10 quasi-Newton steps, which start from the potential's force constants and move no atom over 0.2 Å. They end once the next is predicted to change the energy by under 0.02 eV, or 0.06 after the last that is allowed, and that change is added. A saddle whose first forces reach 0.15 eV/Å (rms) is also tested by a step off it, if any step is left.", "The values leave out spin–orbit coupling.", "The remaining notes are on the crystal's structure and ground state.", "Without spin–orbit coupling, the gap in r²SCAN+rVV10 of a compound of Pb, Bi or Po can be far wider than the real one, as it is in PbTe and Bi₂Te₃.", "With spin–orbit coupling a gap in r²SCAN+rVV10 is usually too narrow, so it needn't be nearer the real one than the gap without."], "caution": "Some of these results are doubtful; see the notes after them.", "values": {"barrier_eV": 0.63, "path_crosses_the_crystal": "along b", "hops_calculated_in_DFT": [{"between": "form A and form B", "atoms_move_by_Å": [1.64, 1.52], "saddle_above_the_lowest_form_eV": 0.54}, {"between": "form A and form A", "length_Å": 1.32, "direction": "along b", "saddle_above_the_lowest_form_eV": 0.63}, {"between": "form A and form A", "atoms_move_by_Å": [2.74, 1.52], "saddle_above_the_lowest_form_eV": 0.63}, {"between": "form A and form A", "atoms_move_in_step": false, "atoms_move_by_Å": [2.74, 2.74], "saddle_above_the_lowest_form_eV": 0.63}, {"between": "form B and form C", "length_Å": 1.2, "saddle_above_the_lowest_form_eV": 0.67}, {"between": "form A and form C", "length_Å": 1.73, "saddle_above_the_lowest_form_eV": 0.73}], "neighbours_of_the_moving_atom": {"at_the_limiting_saddle": "1 Sb at 2.52 Å, 4 Bi at 3.42 to 3.70 Å, 2 S at 2.34 to 2.40 Å and 3 more S at 3.18 to 3.40 Å", "nearest_other_atom_there": "S at 3.62 Å", "nearest_Sb_there_had_they_not_moved": "1.99 Å"}, "size_correction_in_the_barrier_eV": 0.01, "by_the_learned_potential_alone": {"barrier_eV": 0.55, "energies_along_the_limiting_hop_without_size_correction_eV": [0.0, 0.03, 0.15, 0.3, 0.47, 0.63, 0.47, 0.3, 0.16, 0.04, 0.0, 0.01, 0.01, 0.0, 0.01, 0.0, 0.0, 0.0], "limiting_hop_bows_by_Å": 0.3}}, "structure": {"cell": {"a": 11.317, "b": 3.932, "c": 11.14}, "sites": [["Bi", "4c", 0.0083, 0.25, 0.1695], ["Sb", "4c", 0.3481, 0.25, 0.9595], ["S", "4c", 0.0501, 0.25, 0.624], ["S", "4c", 0.2069, 0.25, 0.3097], ["S", "4c", 0.3775, 0.25, 0.56]], "relaxed_in": "r²SCAN+rVV10", "starting_structure": "a calculated one from the Materials Project"}, "ground_state": {"method": "r²SCAN+rVV10", "program": "dft", "energy_above_hull_meV_per_atom": 2, "magnetic_order": "none"}, "notes_on_the_results": {"notes": ["As the potential relaxes it, without DFT, the interstitial can rest in several forms. Form A is at (0.22, 0.08, 0.81), with 1 Sb at 2.55 Å, 1 Bi at 3.00 Å and 1 S at 2.04 Å. Form B, which is 0.28 eV higher, is at (0.31, 0.02, 0.25), with 1 Bi at 2.71 Å, 1 S at 2.05 Å and 1 more S at 2.67 Å. Form C, which is 0.32 eV higher, is at (0.12, 0.20, 0.72), with 2 Bi at 2.75 to 2.86 Å and 1 S at 2.02 Å. Form D, which is 0.35 eV higher, is a pair of S atoms 2.02 Å apart, in place of one on a site of S3.", "The path also needs 1 other kind of hop, with a lower saddle, which this calculation left to the potential.", "The interstitial and the saddle were both started with a spin, and ended with none.", "On the potential's interstitial and saddle, r²SCAN+rVV10 found forces of 0.07 eV/Å (rms). Relaxing them in r²SCAN+rVV10 moved atoms by up to 0.06 Å. That took 1 step for the interstitial and 1 step for the saddle.", "Of 40 candidate hops, the potential has a finished band for 17. The search dropped 4 of the 40 beforehand, for lying over about 5 eV halfway or for sliding to another resting place. With no correction for the cell's size, it has the limiting hop's top at 0.63 eV. The lowest hops that this calculation left to the potential are one from form A to form A, in which 2 atoms move together, by 1.52 and 1.52 Å, with its top at 0.18 eV; one from form A to form B, of 0.85 Å, at 0.38 eV; one from form B to form B, of 1.83 Å along b, at 0.50 eV. Those with no finished band include one from form B to form D, in which 2 atoms move, by 3.09 and 1.14 Å, whose roughly relaxed middle lies at 0.76 eV.", "No barrier is given for all three directions, since one candidate hop's saddle wasn't reached or wasn't sought, and the learned potential's rough energy halfway along it, 0.95 eV in this supercell, leaves open that this hop gives a lower path, once 0.05 eV is allowed for that energy's error.", "For such a defect a potential can be much farther from DFT than for a simple ion in a salt. To the potential this lattice is squeezed, with a mean pressure of 1.0 GPa, which can shift its own values.", "In the supercell the potential has 0.51 eV for the saddle that limits its own easiest path, and on the same structures, with no atom moved, a second potential, PET-OMat, has 0.50 eV."]}, "run_times": {"this_property": ["The learned potential PET-MAD, relaxations and nudged elastic bands for an interstitial's hops, then single points of the smaller cell in PET-OMat (61 atoms, at least 17 paths, minima and saddles relaxed again with 241 atoms): 2.6 h on 16 vCPUs (AMD EPYC).", "The learned potential PET-MAD, finite-difference Hessian to precondition DFT's steps, 7 runs (61 atoms): 36 to 50 s each on 4 vCPUs (Intel Xeon), summing to 4.7 min.", "r²SCAN+rVV10 single point, 14 runs (61 atoms, 1 k-point, spin-polarised): 13 to 33 s each on 16 vCPUs (Intel Xeon), summing to 4.6 min.", "Together these used 43 vCPU-hours."]}}